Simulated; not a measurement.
{"formula": "AcSc(BO3)2", "space_group": "R-3", "property": "refractive index and optical absorption", "method": {"name": "r²SCAN by independent particles, moved to HSE06's gap, without excitons, local fields, phonons or spin–orbit coupling", "program": "dft", "known_error": "In our tests on 54 crystals with direct gaps over 1.2 eV, it missed the refractive index measured below the gap by 3% on average, while Abbe numbers were about a quarter too high, and absorption near the edge was often only half the measured."}, "notes": ["The onsets share the error of HSE06's gap. In our tests on 19 crystals other than halides to which it gave over 6 eV, HSE06 missed the measured gap, mostly an edge of absorption, by 0.65 eV on average, and was usually too narrow.", "Coordinates of k are in the reciprocal axes of the conventional cell.", "The remaining notes are on the crystal's structure and ground state.", "The gap in r²SCAN is typically 20 to 30% too narrow, by our tests."], "values": {"refractive_index_at_long_wavelengths": 1.78, "electronic_permittivity": 3.17, "refractive_index_at_589_nm": 1.8, "refractive_index_at_589_nm_by_polarisation": {"across c": 1.82, "along c": 1.76}, "birefringence_at_long_wavelengths": 0.063, "birefringence_at_589_nm": 0.066, "abbe_number": 58, "onset_of_direct_absorption_at_1_per_μm_eV": 6.84, "onset_above_band_gap_eV": 0.02, "onset_of_direct_absorption_at_10_per_μm_eV": 7.06, "direct_absorption_at_589_nm_per_μm": 0, "efficiency_of_an_ideal_solar_cell_0.5_μm_thick_by_direct_absorption_percent": 0.0}, "structure": {"cell": {"a": 5.047, "c": 16.703}, "sites": [["Sc", "3a", 0, 0, 0], ["Ac", "3b", 0, 0, 0.5], ["B", "6c", 0, 0, 0.2598], ["O", "18f", 0.036, 0.4295, 0.4093]], "relaxed_in": "r²SCAN", "starting_structure": "a calculated one from the Alexandria database"}, "ground_state": {"method": "r²SCAN", "program": "dft", "energy_above_hull_meV_per_atom": 9, "magnetic_order": "none"}, "notes_on_the_results": {"notes": ["Every transition is moved up by 1.31 eV, which makes the least direct gap 6.82 eV, as in HSE06. That is also its band gap.", "The transition across r²SCAN's least direct gap, at the zone-boundary point k = (0, 0.5, 1), is weak: its Kane energy 2|p|²/m is 0.31 eV, as a mean over polarisations (0.19 across c and 0.55 along c). The first transition at that point whose mean Kane energy is 1 eV or more lies 1.55 eV higher.", "The polarisations' onsets lie close together: their spread, from where one reaches 1 per μm to where all do, is 0.05 eV.", "Up to 14 eV, the mean ε₂, smoothed by 0.1 eV, has 5 peaks, of which the lowest in energy and the most prominent are 1.7 at 7.3 eV, 3.3 at 8.1 eV, 4.2 at 10.4 eV and 3.6 at 12.7 eV."]}, "run_times": {"this_property": ["HSE06 single point with band energies (10 atoms, 50 k-points, bands at 4 k-points): 13 s on 16 vCPUs (Intel Xeon).", "r²SCAN single point with independent-particle optics, 2 runs (10 atoms, 196 k-points): 10 s (1 k-point for the optics, 37 empty bands) and 2.2 min (47 empty bands, k·p interpolation between the k-points) on 4 vCPUs (AMD EPYC).", "Together these used 13 vCPU-minutes."]}}